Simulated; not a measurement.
{"step": "SiH4* → SiH3* + H*", "covered_by": "Si*, 18 in the cell, or 14.5 a nm²", "face": "tetragonal WSi₂(112)", "about": "Part of a network of reactions for the thermal atomic layer deposition of WSi2 on itself. The slab was cut from the crystal at rev-vdW-DF2's lattice (a = 3.226, c = 7.858 Å), and is 8.4 Å thick, with its lowest 57% of atoms held and Si outermost. In rev-vdW-DF2 it had the lowest surface energy of 19 endings of 9 low-index faces that aren't polar, each in its smallest cell, at chemical potentials midway between those of the film's equilibria with its two neighbouring solids. In rev-vdW-DF2's tests of this slab with Cl, CO and an adatom, a finer k-mesh than the energies' moved an energy of adsorption by up to 0.005 eV (0.3%), a wider cell (where the site was the same) by 0.04 eV (2.4%), and more held layers by 0.09 eV (5.5%), where the percentages are of those energies' mean size. Its outer atoms shift off their symmetric places, in patterns that lie within 0.02 eV a cell of one another. The film is taken to be this form of the crystal, though it may grow in another, or be amorphous.", "method": "Plane-wave PAW DFT in our DFT code. rev-vdW-DF2 made the structures and vibrations, from starts that learned potentials proposed, and r²SCAN+rVV10, optB88-vdW and RPBE are single points on those structures. optB88-vdW is close kin to rev-vdW-DF2, so their agreement shows little. RPBE has no dispersion, so it binds large fragments too weakly, to the slab and to each other. A star marks what is adsorbed. Energies are electronic, with no zero-point energy unless they say so. PET-MAD ran with D3 dispersion. The slab is W24Si60, with its lowest 48 atoms held, in a cell of 1.24 nm² by 27.5 Å, with a dipole correction. Its k-mesh is 2×2 shifted for structures and 3×3 for energies, which are extrapolated from a Gaussian smearing of 0.2 eV. Each energy had a search for lower electronic states. rev-vdW-DF2's also tested for a magnet, and the other methods have spin only where it found one. In a bond or a structure the slab's atoms are marked (s) and the layer's (l), and z is from the slab's highest atom under the layer alone. Atoms count as bonded within 1.22 times the sum of their covalent radii plus 0.1 Å, and hollows of different stacking aren't told apart. Wavenumbers are with the slab held still, so by the reduced mass the stretch of a bond to one of its atoms is too low, by up to about half where that atom is much the lighter. The layer is held still too, so the stretch of a heavy atom's bond to one of its light atoms can be several times too low. The layer serves as the surface. Its atoms stay near their places in the lowest arrangement found in which all touch the slab, and none of the slab's moves by over about 1.8 Å. Each energy is taken against that layer alone. Whatever the equation names is added to the whole layer. Whether such a layer would form, or last at a process's temperature, isn't tested here. Each reactant and product is at its lowest found, in a cell of its own with the whole layer. But SiH4* was sought by landing the free molecule, so a lower form may lie behind a barrier. A path may pass through such a form, and the values still count from the given one.", "the_layer_alone_in_rev-vdW-DF2": {"copies_by_their_bonds": {"Si to 1 Si": 7, "Si to 2 Si and 1 W": 6, "Si to 2 Si": 2, "Si to 1 Si and 1 W": 1, "Si to 3 Si and 1 W": 1, "Si to 3 Si": 1}, "contacts_of_bonding_length_between_copies": {"Si–Si": 27}, "it_rebuilds_the_face": "It moves atoms of the slab by up to about 1.4 Å."}, "search": "The learned potential PET-MAD began 18 scans and 40 guesses with the bonds half made, and refined the lowest. DFT tried 1 of its lowest paths, and a lower one may exist. Moves between sites are taken to be faster than the step.", "known_errors": ["Against 15 barriers of small molecules on Ru, Rh, Ir and NiAl, derived from measurements (three are those of functionals that match molecular beams, one of them RPBE), the mean absolute error was 0.41 eV (46% of the mean size) in rev-vdW-DF2, 0.50 (55%) in r²SCAN+rVV10, 0.35 (39%) in optB88-vdW and 0.16 (18%) in RPBE. On average rev-vdW-DF2 put the 7 from the gas 0.56 eV (77%) too low, the 5 splittings on the surface 0.29 eV (31%) too low and the 3 recombinations 0.28 eV (22%) too high. In rev-vdW-DF2, 29 differences between them of over 0.2 eV (0.87 on average) were 58% off, and 86% had the right sign. So rev-vdW-DF2 missed our pass mark (0.2 eV and 25%, with differences under 50% off and 85% right in sign). RPBE met it. Trends between faces are barely tested. No measured case had a halogen, a precursor or a large ligand, or was on Mo or a silicide.", "That check is of clean faces. Among spectators only two values were checked, water's binding among O on Ru and CO's barrier to burning among O on Rh (with 0.44 of a layer, against the measured 0.5), and the mean absolute error was 0.18 eV (20% of the mean size) in rev-vdW-DF2, 0.33 (37%) in r²SCAN+rVV10, 0.18 (21%) in optB88-vdW and 0.27 (30%) in RPBE. These are too few for a pass.", "A lower arrangement may exist. A fragment that is no step's reactant has seldom had such a start.", "Of 161 random states and tops on covered faces, a search twice as long from another seed found one lower by over 0.1 eV for 29 (18%), by 1.12 eV at most, and only a higher one for 25. It found one for 1 of the 2 that had none.", "In 14 random cases with no spin in the narrower cells, VASP's r²SCAN+rVV10 gave the saddles' heights over their two ends within 0.008 eV of this program's on average (1.0% of their mean size), and 0.04 eV at worst."], "outcome": "The top is a saddle that was converged on DFT's forces, with a negative curvature along its mode. DFT relaxations from its two sides gave the structures before and after it. Those could stop at 0.05 eV/Å, so either may be a shelf and no true minimum.", "top_above_the_reactants_eV": {"covered": {"rev-vdW-DF2": 0.43, "r²SCAN+rVV10": 0.44, "optB88-vdW": 0.44, "RPBE": 0.54, "range": "0.11 eV, 24% of their mean size (0.01 eV without RPBE)"}, "clean": {"rev-vdW-DF2": 0.45, "r²SCAN+rVV10": 0.38, "optB88-vdW": 0.55, "RPBE": 0.59}}, "top_above_the_free_molecule_eV": {"clean": {"rev-vdW-DF2": 0.22, "r²SCAN+rVV10": 0.15, "optB88-vdW": 0.27, "RPBE": 0.7}}, "rates": {"about": "By transition-state theory, at kT/h over the highest in free energy of the top and the two sides, with no tunnelling, diffusion or count of equivalent paths. Where two fragments meet, a constant is per site, and is to be multiplied by both coverages. The adsorbate's atoms vibrate harmonically on a rigid slab, with imaginary modes and those under 50 cm⁻¹ raised to that, which understates the entropy of what is loosely bound. They leave out the layer's own vibrations and the entropy of its arrangements.", "°C": [200, 300, 400], "forward": {"rev-vdW-DF2_zero_point_change_to_the_top_eV": -0.05, "rev-vdW-DF2_prefactor_over_the_top_at_300_°C_per_s": "1.1e+11", "log10_rate_constant_per_s": {"rev-vdW-DF2": [7.0, 7.7, 8.2], "r²SCAN+rVV10": [6.9, 7.6, 8.1], "optB88-vdW": [6.9, 7.6, 8.1], "RPBE": [5.8, 6.7, 7.3], "range": [1.2, 1.0, 0.9], "range_without_RPBE": [0.1, 0.1, 0.1]}}, "from_the_gas": {"about": "Of an ideal gas that is trapped at every collision, and then either leaves or takes this step, on 15 sites a nm².", "collisions_per_site_and_s_at_10_Pa": [14000.0, 13000.0, 12000.0], "log10_chance_per_collision": {"rev-vdW-DF2": [-2.2, -2.1, -2.1], "r²SCAN+rVV10": [-2.1, -2.0, -2.0], "optB88-vdW": [-1.6, -1.7, -1.7], "RPBE": [-7.3, -6.4, -5.7], "range": [5.7, 4.7, 4.0], "range_without_RPBE": [0.6, 0.4, 0.4]}}}, "in_rev-vdW-DF2": {"apart": {"SiH4*": "no bond to the slab", "H*": "H to 1 Si", "SiH3*": "Si to 1 Si"}, "along_the_path": {"before": {"eV_against_the_top_on_the_structures_mesh": -0.43, "parting_Si1–H4_Å": 1.5, "bonded": "no bond to the slab"}, "top": {"eV_against_the_top_on_the_structures_mesh": 0.0, "parting_Si1–H4_Å": 1.7, "bonded": "Si to 1 Si; H to 1 Si"}, "after": {"eV_against_the_top_on_the_structures_mesh": -0.63, "parting_Si1–H4_Å": 2.46, "bonded": "Si to 1 Si; H to 1 Si"}}, "at_the_top": {"bonds_to_the_slab_Å": {"Si1–Si(l)": [2.71], "H4–Si(l)": [1.67]}, "own_bonds_Å": {"Si1–H2": 1.5, "Si1–H3": 1.49, "Si1–H4": 1.7, "Si1–H5": 1.5}, "bader_charge_e": -0.24, "bader_charges_e": {"Si1": 2.31, "H2": -0.64, "H3": -0.63, "H4": -0.64, "H5": -0.64}, "work_function_eV": {"the_layer_alone": 4.77, "with_it": 4.77}, "wavenumbers_cm-1": "189i 48 131 162 381 446 604 702 806 897 960 1406 2085 2097 2156", "structure_Å": "Si1 0.00 0.00 3.93; H2 -1.47 -0.28 3.85; H3 0.33 1.34 4.50; H4 1.21 -0.51 2.86; H5 0.54 -1.03 4.88; Si(l) -0.42 1.15 1.51; Si(l) 2.07 -1.43 1.76"}}, "notes": ["SiH4* is taken as it lands from the gas, with no full bond from its Si to the slab. A form with one may be much lower, and may be the one in which it lands on another face.", "The two faces' tops are bound in unlike ways, so their difference includes a change of path."], "doubts": ["Some of these results are doubtful; see the notes after them."], "notes_on_the_results": {"doubts": ["SiH4* moves distant atoms of the slab or the layer by up to 0.45 Å, so its energy may include a change of the face itself.", "In rev-vdW-DF2 1 of 6 starts of SiH4* didn't stay as they were. The lowest of those moved an atom of the surface by 1.7 Å, 0.31 eV above the given state.", "H* moves an atom of the slab or the layer by 1.5 Å, so it doesn't simply lie on the face as that was cut.", "SiH3* moves distant atoms of the slab or the layer by up to 0.58 Å, so its energy may include a change of the face itself.", "The top moves an atom of the slab or the layer by 1.04 Å, so it doesn't simply lie on the face as that was cut."]}, "run_times": ["a search for a fragment's layers with the learned potential PET-MAD (113 atoms): 3,032 s on 16 vCPUs (AMD EPYC).", "anneals by molecular dynamics, and relaxations with a learned potential, and not DFT (102 atoms): 103 s on one shared H100.", "relaxations with a learned potential, and not DFT (102 atoms): 2 s on one shared H100.", "rev-vdW-DF2 relaxation of a slab in our DFT code, 5 runs (102 atoms): 54 to 174 s each on 16 vCPUs (AMD EPYC, Intel Xeon).", "rev-vdW-DF2 single point on a slab in our DFT code, with a search for lower electronic states, 4 runs (102 to 107 atoms): 28 to 862 s each on 16 vCPUs (AMD EPYC, Intel Xeon).", "a search for a fragment's poses with the learned potential PET-MAD (107 atoms): 391 s on 16 vCPUs (AMD EPYC).", "a search for a step's saddles with the learned potential PET-MAD (107 atoms): 1,760 s on 16 vCPUs (Intel Xeon).", "rev-vdW-DF2 search for a saddle and its ends in our DFT code, with the learned potential PET-MAD choosing the steps (107 atoms): 310 s on 16 vCPUs (AMD EPYC).", "r²SCAN+rVV10 single point on a slab in our DFT code, with a search for lower electronic states, 2 runs (102 to 107 atoms): 133 to 154 s each on 16 vCPUs (AMD EPYC).", "optB88-vdW single point on a slab in our DFT code, with a search for lower electronic states, 2 runs (102 to 107 atoms): 45 to 114 s each on 16 vCPUs (AMD EPYC, Intel Xeon).", "RPBE single point on a slab in our DFT code, with a search for lower electronic states, 2 runs (102 to 107 atoms): 34 to 51 s each on 16 vCPUs (AMD EPYC).", "rev-vdW-DF2 force constants of an adsorbate by finite differences in our DFT code (107 atoms): 893 s on 16 vCPUs (Intel Xeon)."]}